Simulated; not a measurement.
{"formula": "SrCrF6", "space_group": "C2/m", "property": "refractive index and optical absorption", "method": {"name": "r²SCAN+U by independent particles, moved to HSE06's gap, without excitons, local fields, phonons or spin–orbit coupling", "program": "dft", "known_error": "We have no test on magnets, and in our tests on 54 other crystals with direct gaps over 1.2 eV, it missed the refractive index measured below the gap by 3% on average."}, "notes": ["The onsets share the error of HSE06's gap. In our tests on 44 magnetic insulators of 3d metals, HSE06 missed the measured gap, mostly an edge of absorption, by 0.7 eV on average, and was usually too wide.", "Coordinates of k are in the reciprocal axes of the conventional cell.", "The remaining notes are on the crystal's structure and ground state.", "In our tests on five chlorides and bromides, the gap in r²SCAN with a U was up to 1.5 eV too narrow. We have tested no fluoride, whose gap may be several eV too narrow.", "r²SCAN+U can choose the wrong magnetic order, or give one to a crystal that really has none.", "With a U, an order of the d orbitals can distort a crystal far more than it really does."], "caution": "Some of these results are doubtful; see the notes after them.", "values": {"refractive_index_at_long_wavelengths": 1.64, "electronic_permittivity": 2.68, "refractive_index_at_589_nm": 1.67, "refractive_index_at_589_nm_by_polarisation": {"at 23° from a": 1.6, "along b": 1.69, "at 36° from c": 1.7}, "birefringence_at_long_wavelengths": 0.088, "birefringence_at_589_nm": 0.1, "abbe_number": 25, "onset_of_direct_absorption_at_1_per_μm_eV": 3.19, "onset_above_band_gap_eV": 0.21, "onset_of_direct_absorption_at_10_per_μm_eV": 4.86, "direct_absorption_at_589_nm_per_μm": 0, "efficiency_of_an_ideal_solar_cell_0.5_μm_thick_by_direct_absorption_percent": 2.1}, "structure": {"cell": {"a": 6.209, "b": 7.191, "c": 4.6, "beta": 103.1}, "sites": [["Sr", "2a", 0, 0, 0], ["Cr", "2d", 0, 0.5, 0.5], ["F", "4i", 0.219, 0, 0.5764], ["F", "8j", 0.1013, 0.3251, 0.7798]], "relaxed_in": "r²SCAN+U (U = 1 eV on Cr)", "starting_structure": "a measured one from the Crystallography Open Database"}, "ground_state": {"method": "r²SCAN+U", "program": "dft", "energy_above_hull_meV_per_atom": 0, "magnetic_order": "ferromagnetic", "kind_of_order_is_decided_in_this_method": false}, "notes_on_the_results": {"notes": ["Every transition is moved up by 2.00 eV, which makes the least direct gap 2.99 eV, as in HSE06. That is also its band gap.", "The transition across r²SCAN+U's least direct gap, at the zone-boundary point k = (0, 1, 0), is forbidden or nearly so: its Kane energy 2|p|²/m is under 0.01 eV. No transition at that point up to 3.0 eV higher has a mean Kane energy of 1 eV.", "Some polarisation reaches 1 per μm at 3.12 eV, and at 3.32 eV all of them do, a spread of 0.20 eV.", "Up to 10 eV, the mean ε₂, smoothed, has peaks of 0.53 at 3.4 eV, 1.1 at 4.9 eV, 0.94 at 5.8 eV and 2.8 at 8.5 eV.", "Sunlight (AM1.5G) offers 1.9 mA/cm² above the band gap of 2.99 eV, of which a film 500 nm thick on a mirror, with no reflection at its front, absorbs 0.9. With only the radiative loss of a perfect absorber with that gap, a film's efficiency would be 2.1%. That is as uncertain as the absorption near the edge.", "The shift exceeds the gap that it corrects, so the strength of the absorption near the edge is uncertain. Where that absorption is strong, the index is uncertain too, even at long wavelengths. In a magnet one shift for all transitions is crude, and those within an ion's own shell, which colour many such crystals, are missing.", "The remaining notes are on the crystal's structure and ground state.", "The crystal's relaxation began in space group R-3m with 8 atoms in the primitive cell, and didn't keep that symmetry.", "The magnetic order is undecided, since the lowest states are too close to rank with confidence.", "The gap depends on the order: in r²SCAN+U and on the same k-points, another state, with opposed spins and no net moment, has a gap that is 0.14 eV wider."]}, "run_times": {"this_property": ["HSE06 single point with band energies (8 atoms, 75 k-points, bands at 3 k-points, spin-polarised): 57 s on 16 vCPUs (Intel Xeon).", "r²SCAN+U single point with independent-particle optics, 2 runs (8 atoms, 384 k-points, spin-polarised): 28 s (1 k-point for the optics, 21 empty bands) and 88 s (33 empty bands) on 16 vCPUs (Intel Xeon).", "Together these used 46 vCPU-minutes."]}}